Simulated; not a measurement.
{"molecule": "MoCl2(NMe2)", "what": "The cross section and rate for the ionisation of dichloro(dimethylamido)molybdenum by electrons, with its polarisability, in the gas", "formula": "C2H6Cl2MoN", "ligands": {"NMe2": "dimethylamido"}, "about": "Each species is calculated as one molecule in vacuum, in its lowest form found. Molecules are chosen to fill series, and some have never been made.", "series": ["The ions of MCl2(NMe2), in the gas", "The ions of MoCl2X, in the gas", "The ions of MoClₙ(NMe2), in the gas", "The ions of MoCl₃₋ₙ(NMe2)ₙ, in the gas"], "method": {"structure": "The lowest form found of the neutral, a quartet, from starts that the learned potential OrbMol-v2 proposed. It was relaxed in ωB97X-D3(BJ), in PySCF.", "cross_section": "The binary-encounter-Bethe (BEB) model of Kim and Rudd (Phys. Rev. A 50, 3954), a formula with no fitted constant, on the binding and kinetic energies of Hartree–Fock orbitals from PySCF 2.15.1. Those are in def2-TZVP. The level with the largest share (86%) of the orbital that ωB97X-D3(BJ)'s ion lacks is moved to ωB97M-V's vertical ionisation energy, as is any that lies above that, and the others keep Hartree–Fock's energies, which are often too deep. The rates depend strongly on those levels, so they're rougher than the peak. It's the total over all the ions that a collision gives, but leaves out excitation followed by autoionisation. Orbitals of like energies are listed together. Atoms beyond Ne have that basis uncontracted, and SBKJC core potentials, after Huo and Kim (Chem. Phys. Lett. 319, 576). Ionisation from those cores is left out.", "on_G₀W₀'s_levels": "The same sum, on ωB97X-D3(BJ)'s orbitals in that basis, with their binding energies from PySCF's G₀W₀ (density-fitted, by analytic continuation), and with no level moved. Each estimates a band of the photoelectron spectrum, without spin–orbit coupling, though beyond about 20 eV a real band often breaks up into satellites. Levels that DFT puts deeper than 40 eV only keep DFT's energies, and are marked so. A level's make-up is Löwdin's, in the free atoms' orbitals. Each spin has levels of its own, which only roughly stand for the ion's multiplets.", "dipole_and_polarisability": "ωB97M-V without its VV10 term, in PySCF, with all electrons in x2c-TZVPPall and diffuse functions. The polarisability is the electronic part alone, from the dipole in small static fields."}, "checks_against_measurements": ["On 1 measured peak cross section of a transition metal's compound, BEB on Hartree–Fock's levels is off by 0.30 Å² (2.0%), but that is too few to judge. BEB on G₀W₀'s levels is off by 9.7%.", "The rates, and the cross sections away from the peak, aren't checked.", "On 23 measured first photoelectron bands of transition metals' compounds (mostly closed shells), G₀W₀ is off by a mean of 0.25 eV (2.6%) and at most 0.7 eV, which passes the limit of 5% that was set beforehand. Their deeper levels aren't checked.", "On 16 measured polarisabilities (of hydrides, halides, three metallocenes and OsO4), ωB97M-V is off by a mean of 0.31 Å³ (3.6%), which passes the limit of 6% that was set beforehand, as do its trends. It had no case like this one, so this counts as unchecked."], "doubts": ["Some of these results are doubtful; see the notes after them."], "vertical_ionisation_energy_eV": {"ωB97M-V": 8.22, "PBE0-D3(BJ)": 8.08, "r²SCAN-D4": 7.83, "B2GP-PLYP-D3(BJ)": 8.09, "CCSD(T)": 8.07}, "Hartree–Fock_orbitals_[binding_eV,kinetic_eV,electrons]": [[10.0, 36.8, 1], [10.3, 43.7, 1, "moved to the ionisation energy"], [10.7, 42.4, 1], [11.2, 39.0, 1], [11.3, 45.2, 1], [12.2, 23.3, 6], [13.2, 35.1, 1], [13.3, 27.5, 1], [13.7, 29.0, 1], [13.8, 26.1, 1], [14.1, 38.2, 2], [14.2, 34.8, 1], [14.5, 36.4, 1], [15.1, 33.0, 2], [15.7, 27.8, 2], [17.6, 35.4, 2], [17.7, 26.0, 1], [18.1, 27.8, 1], [18.3, 31.0, 2], [23.6, 41.2, 2], [27.0, 37.2, 2], [28.5, 15.6, 4], [33.2, 48.3, 2], [47.5, 51.5, 1], [49.7, 49.9, 2], [54.1, 49.7, 2], [55.4, 49.5, 1], [81.0, 33.2, 1], [85.3, 32.6, 1], [307.0, 435.9, 4], [424.3, 601.9, 2]], "BEB_cross_section_Å²": {"10 eV": 0.158, "12 eV": 0.578, "15 eV": 2.45, "20 eV": 6.49, "30 eV": 12.2, "50 eV": 16.9, "70 eV": 17.9, "100 eV": 17.4, "200 eV": 13.9, "500 eV": 8.14, "1000 eV": 4.94}, "its_peak": {"eV": 74, "Å²": 17.9}, "BEB_rate_coefficient_for_Maxwellian_electrons_m³_per_s": {"kT = 2 eV": {"value": 4.3e-16, "with_the_methods'_highest_and_lowest_ionisation_energies": [4.3e-16, 4.8e-16]}, "kT = 3 eV": {"value": 3.5e-15, "with_the_methods'_highest_and_lowest_ionisation_energies": [3.5e-15, 3.7e-15]}, "kT = 5 eV": {"value": 2.3e-14, "with_the_methods'_highest_and_lowest_ionisation_energies": [2.3e-14, 2.4e-14]}, "kT = 10 eV": {"value": 1.2e-13, "with_the_methods'_highest_and_lowest_ionisation_energies": [1.2e-13, 1.2e-13]}}, "on_G₀W₀'s_levels": {"G₀W₀_levels_[binding_eV,kinetic_eV,electrons,make-up]": [[8.3, 49.3, 1, "61% Mo 4d, 38% Cl 3p"], [8.8, 43.3, 1, "69% Mo 4d"], [8.9, 53.4, 1, "77% Mo 4d"], [9.8, 39.2, 2, "51% N 2p, 24% Cl 3p"], [11.3, 23.5, 4, "92% Cl 3p"], [11.5, 24.8, 2, "88% Cl 3p"], [11.7, 25.7, 1, "83% Cl 3p"], [12.3, 29.0, 2, "66% Cl 3p, 29% Mo 4d"], [12.7, 30.2, 1, "63% Cl 3p, 26% Mo 4d"], [12.8, 25.7, 1, "80% Cl 3p"], [12.9, 41.6, 1, "29% N 2p, 24% C 2p"], [13.1, 29.8, 1, "63% Cl 3p"], [13.2, 40.1, 1, "24% Mo 4d, 22% N 2p"], [14.2, 33.4, 2, "54% C 2p, 34% H 1s"], [14.9, 28.4, 2, "59% C 2p, 37% H 1s"], [16.2, 36.2, 2, "44% C 2p, 30% N 2p"], [16.5, 27.2, 2, "50% C 2p, 23% H 1s"], [16.8, 31.3, 2, "44% C 2p, 24% N 2p"], [21.0, 42.2, 2, "31% H 1s, 24% C 2s"], [23.9, 15.7, 4, "92% Cl 3s"], [23.9, 38.5, 2, "47% C 2s, 30% H 1s"], [28.3, 48.9, 2, "44% N 2s, 26% C 2s"], [43.8, 51.0, 1, "100% Mo 4p", "DFT's"], [45.4, 49.8, 2, "97% Mo 4p", "DFT's"], [47.2, 49.9, 3, "98% Mo 4p", "DFT's"], [72.2, 33.2, 1, "98% Mo 4s", "DFT's"], [74.1, 33.1, 1, "98% Mo 4s", "DFT's"], [280.9, 435.5, 4, "99% C 1s", "DFT's"], [393.3, 601.4, 2, "100% N 1s", "DFT's"]], "BEB_cross_section_Å²": {"10 eV": 0.314, "12 eV": 1.21, "15 eV": 3.95, "20 eV": 8.74, "30 eV": 15.2, "50 eV": 20.1, "70 eV": 21.0, "100 eV": 20.2, "200 eV": 15.8, "500 eV": 9.18, "1000 eV": 5.54}, "its_peak": {"eV": 70, "Å²": 21.0}, "BEB_rate_coefficient_for_Maxwellian_electrons_m³_per_s": {"kT = 2 eV": 7.2e-16, "kT = 3 eV": 5.3e-15, "kT = 5 eV": 3.2e-14, "kT = 10 eV": 1.6e-13}, "agreement": "Its first level, at 8.27 eV, is 1% above ωB97M-V's vertical ionisation energy without its spin–orbit shift. Its peak is 17% above that on Hartree–Fock's levels, and its rate at kT = 3 eV is 53% above theirs."}, "in_ωB97M-V": {"dipole_moment_D": 4.57, "mean_polarisability_Å³": 15.9}, "atoms_in_ωB97X-D3(BJ)_Å": "Mo 0.000 0.000 0.000; Cl -2.000 0.142 -1.102; Cl 0.393 -0.336 2.229; C 2.174 -0.975 -1.706; N 1.531 0.166 -1.072; C 2.175 1.442 -1.338; H 1.637 -1.894 -1.461; H 2.178 -0.858 -2.795; H 3.208 -1.076 -1.358; H 1.640 2.248 -0.830; H 3.210 1.434 -0.977; H 2.179 1.655 -2.413", "notes_on_the_results": {"doubts": ["In the reference determinant of B2GP-PLYP-D3(BJ), MoCl2(NMe2)⁺ at the neutral's structure is a mixture of spins (⟨S²⟩ is 2.21, against 2.00 for a pure triplet), which makes B2GP-PLYP-D3(BJ) less sure."]}, "run_times": ["ωB97X-D3(BJ) relaxations of a neutral species, with its vibrations, and its single points in four functionals and with spin–orbit coupling, and its ions at that structure, its Hartree–Fock orbitals and its dipole in small fields, in PySCF (12 atoms): 2,224 s on 8 vCPUs (AMD EPYC).", "ωB97X-D3(BJ) single points of a neutral and its cation, with the neutral's Hartree–Fock orbitals and G0W0 levels, in PySCF (12 atoms): 246 s on 8 vCPUs (AMD EPYC)."]}